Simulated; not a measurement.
{"formula": "Sr2CoTeO6", "space_group": "P-1", "property": "Bader charges", "method": {"name": "r²SCAN+U (U = 2.3 eV on Co), with Bader's analysis of the density", "program": "our DFT code", "known_error": "In our tests on over 100 crystals, our DFT code's and VASP's mean charges of an element differed by 0.01 e in the median, and by about 0.3 e at most, in perchlorates, where our DFT code's match a calculation with all the electrons."}, "notes": ["A Bader charge is not an oxidation state: in a salt it's usually smaller, and in an alloy it also counts how the atoms share the space.", "Our own script averages the atoms' charges, and gives any maximum of the density on a bond between two like atoms of a non-metal or metalloid to those atoms.", "The values leave out spin–orbit coupling.", "The remaining notes are on the crystal's structure and ground state.", "In our tests on oxides, the gap in r²SCAN with a U missed measured ones by 0.5 eV on average, and was about as often too wide as too narrow.", "r²SCAN+U can choose the wrong magnetic order, or give one to a crystal that really has none.", "With a U, an order of the d orbitals can distort a crystal far more than it really does."], "structure": {"cell": {"a": 5.603, "b": 5.613, "c": 5.614, "alpha": 60.35, "beta": 60.73, "gamma": 60.29}, "sites": [["Sr", "2i", 0.2481, 0.2507, 0.2528], ["Co", "1a", 0, 0, 0], ["Te", "1h", 0.5, 0.5, 0.5], ["O", "2i", 0.2196, 0.3017, 0.7203], ["O", "2i", 0.2454, 0.7829, 0.6956], ["O", "2i", 0.3176, 0.7368, 0.2037]], "relaxed_in": "r²SCAN+U (U = 2.3 eV on Co)", "starting_structure": "a calculated one from the Alexandria database"}, "values": {"mean_charges_e": {"Sr": 1.64, "Co": 1.46, "Te": 3.41, "O": -1.36}, "mean_basin_volumes_Å3": {"Sr": 15.8, "Co": 8.8, "Te": 8.2, "O": 12.9}}, "ground_state": {"method": "r²SCAN+U", "program": "our DFT code", "energy_above_hull_meV_per_atom": 0, "magnetic_order": "antiferromagnetic"}, "notes_on_the_results": {"notes": ["The remaining notes are on the crystal's structure and ground state.", "The crystal's relaxation began in space group C2/m with 10 atoms in the primitive cell, and didn't keep that symmetry."]}, "run_times": {"this_property": ["Our DFT code, r²SCAN+U single point with Bader charges (20 atoms, 196 k-points, spin-polarised): 75 s on 16 vCPUs (AMD EPYC)."]}}